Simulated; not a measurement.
{"formula": "Zr4SnN2S", "space_group": "P-6m2", "property": "orbital make-up of the electronic states", "method": {"name": "r²SCAN, with Löwdin's projections of the states", "program": "our DFT code", "known_error": "In our tests on 61 crystals, our DFT code and VASP agreed within 0.05 eV on a centre and 1 point on a share nine times in ten, but another choice of orbitals often changes a share by 10 to 60% of itself, and typically moves a centre by 0.1 eV, or by 0.3 for an early metal's d and 0.7 for a metal's p."}, "notes": ["Our DFT code projects the states on free atoms' orbitals, made orthogonal by Löwdin's method, and our own script averages over energy, so counts and shares are approximate.", "A shell's centre is the mean energy of the middle 80% of its filled states, over all its element's atoms, and its marks are the means around their 10% and 90% points. Its count includes its share of the bonds, so a formally empty shell has one too.", "What a shell has below the lowest energy that is counted, as in the 2s bands of N, O and F, is left out, so its count can be short.", "Energies are from the Fermi level, and states are counted down to −12 eV, or −17 for Sn 5s. A shell may have gaps between its marks, so its centre is a mean and needn't be a level. Weight in a distant band can pull a mark far out, and the centre too.", "Densities of states are of both spins, and are converged to about 5%, except beside narrow peaks and in dips. Those at the Fermi level are averaged over about 0.1 eV, so beside a steep edge they take in its tail.", "The rest of the states lies in shells that aren't named, such as most elements' outer s, or in no orbital, as between the atoms. Most metals' empty p shells aren't projected on, so their neighbours' counts and shares take in part of that weight.", "These states are calculated without spin–orbit coupling, which would split Sn 5p."], "structure": {"cell": {"a": 3.367, "c": 13.187}, "sites": [["Zr", "2g", 0, 0, 0.3619], ["Zr", "2h", "1/3", "2/3", 0.1801], ["Sn", "1a", 0, 0, 0], ["N", "2i", "2/3", "1/3", 0.2702], ["S", "1d", "1/3", "2/3", 0.5]], "relaxed_in": "r²SCAN", "starting_structure": "a calculated one from the Open Quantum Materials Database"}, "values": {"filled_shells": {"Zr 4d": {"electrons_per_atom": 2.8, "centre_eV": -3.35, "lower_mark_eV": -6.5, "upper_mark_eV": -0.5}, "Sn 5s": {"electrons_per_atom": 1.4, "centre_eV": -7.94, "lower_mark_eV": -10.2, "upper_mark_eV": -4.2}, "Sn 5p": {"electrons_per_atom": 2.8, "centre_eV": -3.29, "lower_mark_eV": -7.1, "upper_mark_eV": -1.2}, "N 2p": {"electrons_per_atom": 4.0, "centre_eV": -5.56, "lower_mark_eV": -6.5, "upper_mark_eV": -4.6}, "S 3p": {"electrons_per_atom": 4.6, "centre_eV": -5.6, "lower_mark_eV": -7.3, "upper_mark_eV": -3.8}}, "states_at_the_fermi_level_per_eV_per_atom": 0.5, "mean_states_per_eV_per_atom_in_ranges_from_the_fermi_level": {"−1.5 to 0 eV": 0.3, "−0.3 to 0 eV": 0.4, "0 to 0.3 eV": 0.49, "0 to 1.5 eV": 0.58}, "shares_at_the_fermi_level_percent": {"Zr 4d": 83, "Sn 5p": 6, "N 2p": 4, "S 3p": 2, "Sn 5s": 1, "the rest": 4}, "states_at_the_fermi_level_per_eV_per_atom_of_its_element": {"Zr 4d": 0.84, "Sn 5s": 0.03, "Sn 5p": 0.25, "N 2p": 0.084, "S 3p": 0.067}}, "ground_state": {"method": "r²SCAN", "program": "our DFT code", "energy_above_hull_meV_per_atom": 85, "magnetic_order": "none"}, "notes_on_the_results": {"notes": ["Within 1.5 eV of the Fermi level the density of states, per eV and atom and averaged over about 0.1 eV, is highest (0.79) at +1.45 eV. Within 1.5 eV of the Fermi level it is lowest (0.18) at −1.10 eV."]}, "run_times": {"this_property": ["Our DFT code, r²SCAN single point with density of states (8 atoms, 432 k-points, 2,420-point k-mesh for the density of states): 46 s on 4 vCPUs (AMD EPYC)."]}}